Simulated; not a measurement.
{"formula": "Zr2ON2", "space_group": "P1", "property": "point defect", "of": {"defect": "C on N's site", "site": ["N", "1a", 0.9777, 0.9957, 0.742]}, "method": {"name": "r²SCAN supercell at one k-point, searched from several starting structures in PBEsol, corrected for its size, and set against HSE06's band edges", "program": "VASP 6.6.1, with our DFT code for the band edges and the permittivity, and pydefect 0.10.1 for the correction", "known_error": "Twenty-four acceptors' levels were 0.26 eV from measured ones on average, and mostly too deep; formation energies were 0.5 eV off for Schottky and Frenkel pairs, nearly all in halides, and a like calculation of neutral oxygen vacancies was 0.8 eV off."}, "notes": ["Charges from +3 to −1 were calculated, in a supercell of 80 atoms whose images lie 10.1 Å apart. There, at one mean-value k-point, away from Γ, VASP relaxed 19 defect structures with PBEsol, and then, with r²SCAN, the best at each charge that the defect held. A relaxation stops, often at its first step in the second functional, once it is predicted to gain under 4 meV more in the first or 8 meV in the second, and that gain is counted. One that runs out of steps may have up to 50 meV left. The size correction (after Kumagai and Oba) uses a static permittivity of 26 to 30 by axis. Of three sites it is on the one that is lowest at a charge of −1, by 0.03 and 0.06 eV in PBEsol. Its other charges were started only there, and on another site its levels may differ. Of the 16 sites that N has, only three were calculated.", "The remaining notes are on the crystal's structure and ground state.", "The gap in r²SCAN is typically 20 to 30% too narrow, by our tests."], "caution": "Some of these results are doubtful; see the notes after them.", "structure": {"cell": {"a": 8.784, "b": 8.788, "c": 8.79, "alpha": 109.63, "beta": 109.41, "gamma": 109.35}, "sites": [["Zr", "1a", 0, 0, 0], ["Zr", "1a", 0.0012, 0.4944, 0.5106], ["Zr", "1a", 0.0302, 0.2719, 0.8198], ["Zr", "1a", 0.21, 0.2385, 0.5383], ["Zr", "1a", 0.2387, 0.0142, 0.7858], ["Zr", "1a", 0.2442, 0.5279, 0.2992], ["Zr", "1a", 0.2882, 0.8159, 0.0389], ["Zr", "1a", 0.4627, 0.7696, 0.749], ["Zr", "1a", 0.4892, 0.0564, 0.5672], ["Zr", "1a", 0.5119, 0.5708, 0.0764], ["Zr", "1a", 0.529, 0.2729, 0.3287], ["Zr", "1a", 0.7157, 0.7443, 0.5426], ["Zr", "1a", 0.7391, 0.5291, 0.7797], ["Zr", "1a", 0.7413, 0.0186, 0.2923], ["Zr", "1a", 0.7876, 0.3154, 0.0439], ["Zr", "1a", 0.9616, 0.7697, 0.2564], ["O", "1a", 0.0242, 0.7512, 0.0315], ["O", "1a", 0.2342, 0.5567, 0.0456], ["O", "1a", 0.2908, 0.3005, 0.824], ["O", "1a", 0.4725, 0.4809, 0.2714], ["O", "1a", 0.5227, 0.0641, 0.8366], ["O", "1a", 0.7342, 0.2477, 0.2363], ["O", "1a", 0.7813, 0.2852, 0.7797], ["O", "1a", 0.9894, 0.0372, 0.2551], ["N", "1a", 0.0071, 0.2542, 0.0601], ["N", "1a", 0.0186, 0.5684, 0.2999], ["N", "1a", 0.2052, 0.7559, 0.7557], ["N", "1a", 0.2159, 0.9833, 0.5178], ["N", "1a", 0.2618, 0.49, 0.5256], ["N", "1a", 0.2816, 0.0721, 0.0606], ["N", "1a", 0.4769, 0.3012, 0.5524], ["N", "1a", 0.4851, 0.7976, 0.5154], ["N", "1a", 0.5129, 0.0191, 0.324], ["N", "1a", 0.5205, 0.7866, 0.0185], ["N", "1a", 0.7003, 0.5104, 0.012], ["N", "1a", 0.72, 0.7672, 0.8053], ["N", "1a", 0.7611, 0.7989, 0.3323], ["N", "1a", 0.7878, 0.5335, 0.556], ["N", "1a", 0.974, 0.2637, 0.5613], ["N", "1a", 0.9777, 0.9957, 0.742]], "relaxed_in": "r²SCAN", "starting_structure": "a calculated one from the Materials Project"}, "values": {"host_band_gap_eV": 2.65, "stable_charges": null, "transition_levels": [{"charges": "+3/+2", "above_valence_band_eV": 1.12, "below_conduction_band_eV": 1.53}, {"charges": "+2/+1", "above_valence_band_eV": null, "below_conduction_band_eV": null}, {"charges": "+1/-1", "above_valence_band_eV": null, "below_conduction_band_eV": null}], "formation_energy_with_fermi_level_at_valence_band_top_eV": {"+3": -0.35, "+2": 0.77, "+1": null, "0": 3.15, "-1": 4.21}, "formation_energy_with_fermi_level_in_mid_gap_eV": null, "growth_for_these_energies": {"favours_the_defect": "most", "chemical_potentials_from_elements_at_0_K_eV": {"C": 0.0, "N": -1.08}, "in_equilibrium_with": ["elemental C", "solid ZrN from our own calculations", "solid ZrO₂ from the Materials Project"]}, "unpaired_electrons": {"+3": null, "+2": 1, "+1": 0, "-1": 0}, "capture_of_a_carrier": {"charge_before": 0, "captures": "electron", "zero_phonon_line_eV": 1.59, "relaxation_energy_eV": 0.56, "mean_phonon_energy_meV": 59, "huang_rhys_factor": 9.5, "classical_barrier_to_nonradiative_capture_eV": 0.48, "emission_peak_if_radiative_eV": 1.03, "emission_width_at_300_K_eV": 0.47}}, "ground_state": {"method": "r²SCAN", "program": "our DFT code", "energy_above_hull_meV_per_atom": 0, "magnetic_order": "none"}, "notes_on_the_results": {"notes": ["Aligned by the mean electrostatic potential, HSE06's valence-band top lies 0.48 eV below r²SCAN's, and its conduction-band bottom 0.22 eV above r²SCAN's, whose gap is 1.96 eV with the supercell's settings. Unless it is said below, a deep level stays put while those edges move, so its depth changes by that edge's shift.", "At a charge of −1, it has 4 Zr at 2.12 to 2.20 Å, where N had 4 Zr at 2.12 to 2.20 Å. At a charge of +2, with one unpaired electron and 57% of the atoms' spin on one C and one N, it has 1 N at 1.40 Å and 1 Zr at 2.21 Å, where N had 4 Zr at 2.12 to 2.20 Å (of which 3 Zr are now 2.34 to 3.40 Å away), and lies 1.1 Å off the site. At a charge of +3, with two unpaired electrons and 53% of the atoms' spin on one C and one N, it has 1 N at 1.34 Å and 1 Zr at 2.27 Å, where N had 4 Zr at 2.12 to 2.20 Å (of which 3 Zr are now 2.45 to 3.55 Å away), and lies 1.2 Å off the site.", "At a charge of 0 the defect can capture an electron from the conduction-band bottom, which frees 1.59 eV. The atoms then move, by 1.3 amu^½ Å in mass-weighted distance, and give 0.56 eV to phonons, so the emission peaks at 1.03 eV. Of that relaxation, 0.19 eV is the correction for the cell's size, mostly for the ions' polarisation beyond it. The motion and its forces are only those within the cell. By the forces that set off that motion, the phonons' mean energy is 59 meV, and so the Huang–Rhys factor is 9.5. That makes the band 0.43 eV wide at half its height in the cold, and 0.47 eV at 300 K. The two states' parabolas cross 0.48 eV up, which is the classical barrier to capture without light. Any error in HSE06's gap passes into these energies. This capture is at the level (0/−1), 1.06 eV above the valence-band top and 1.59 eV below the conduction-band bottom. That isn't among the levels above, since the state at a charge of 0 misses being stable by 0.09 eV where it comes nearest. In that state, with one unpaired electron and 45% of the atoms' spin on one C, it has 4 Zr at 2.17 to 2.30 Å, where N had 4 Zr at 2.12 to 2.20 Å. Stiff modes rule the phonons' mean energy, so the Huang–Rhys factor is a lower bound. In our tests in GaN, this method's emission peaks were 0.15 to 0.9 eV too low.", "The spin isn't settled, since with no unpaired electrons the charge of +3 lies only about 0.15 eV higher than with two.", "The closed shell at a charge of +1 came out unstable beside a stable open one, from whose structure it wasn't started. So a lower form or spin of it may have been missed, and its energy and levels aren't settled. That charge may be the lowest in mid-gap, so the energy there isn't settled.", "These numbers aren't settled, and are only for information. The charges that came out stable are +3, +2 and −1. With the Fermi level at the valence-band top, the formation energy came out at 2.18 eV at a charge of +1. Counted from the valence-band top, the runs put the level (+2/−1) at 1.14 eV. In mid-gap the formation energy came out at 2.88 eV.", "N₂ and O₂ are taken as no richer than at 1000 K and 1 bar, and all else is at 0 K. With the Fermi level less than 0.12 eV above the valence-band top its energy is below zero, so it would form until it had pushed the Fermi level back.", "Its structure at a charge of +1 isn't described here, and may differ by bonds that are broken or made. No charge more positive than +3 was calculated, though it may reach one, so a level may be missing, and the formation energy too high. Each charge's spin was chosen at a k-point that splits degenerate levels, and in PBEsol unless another came close there, so a higher one may be the true one. Only the nearest neighbours are listed, so longer bonds may be left out. HSE06 often makes so wide a gap too narrow, by a few tenths of an eV or, in the widest, by over 2 eV, so levels may lie further from one edge or both than is given, and one just inside the true gap may be missed. The edges' error also passes into the formation energies of charged states, and of those with a shallow or localised carrier.", "Another form of this crystal is 2 meV per atom lower, so this one may be unstable to a distortion that this supercell can't hold."]}, "run_times": {"this_property": ["Our DFT code, r²SCAN single point (40 atoms, 3×3×3 k-mesh): 23 s on 16 vCPUs (Intel Xeon).", "Our DFT code, HSE06 single point with band energies (40 atoms, 3×3×3 k-mesh, bands at 2 k-points): 7.7 min on 32 vCPUs (Intel Xeon).", "Our DFT code, r²SCAN single point with band energies (40 atoms, 48 k-points, bands at 4 k-points): 19 s on 16 vCPUs (Intel Xeon).", "Our DFT code, r²SCAN DFPT Γ-point phonons, permittivity and Born charges with their ground state (40 atoms, 3×3×3 k-mesh, further k-points of its own for the field's response): 8.4 min on 16 vCPUs (Intel Xeon).", "pydefect, finite-size charge corrections, 28 runs: 2 to 5 s each on 4 vCPUs, summing to 71 s.", "Its runs, timed or not, include those on the perfect crystal, and any on an element, but not those behind its hull of competing phases."]}}